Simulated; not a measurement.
{"formula": "Pt6CuZn5", "space_group": "Immm", "property": "orbital make-up of the electronic states", "method": {"name": "r²SCAN, with Löwdin's projections of the states", "program": "our DFT code", "known_error": "In our tests on 61 crystals, our DFT code and VASP agreed within 0.05 eV on a centre and 1 point on a share nine times in ten, but another choice of orbitals often changes a share by 10 to 60% of itself, and typically moves a centre by 0.1 eV, or by 0.3 for an early metal's d and 0.7 for a metal's p."}, "notes": ["Our DFT code projects the states on free atoms' orbitals, made orthogonal by Löwdin's method, and our own script averages over energy, so counts and shares are approximate.", "A shell's centre is the mean energy of the middle 80% of its filled states, over all its element's atoms, and its marks are the means around their 10% and 90% points. Its count includes its share of the bonds, so a formally empty shell has one too.", "In our tests against measurement (in arXiv:1505.05245 and arXiv:2007.11150), r²SCAN put the d states of Zn and Cd 1.6 to 3.2 eV too high.", "Energies are from the Fermi level, and states are counted down to −12 eV, or −17 for Zn 3d. A shell may have gaps between its marks, so its centre is a mean and needn't be a level. Weight in a distant band can pull a mark far out, and the centre too.", "Densities of states are of both spins, and are converged to about 5%, except beside narrow peaks and in dips. Those at the Fermi level are averaged over about 0.1 eV, so beside a steep edge they take in its tail.", "These states are calculated without spin–orbit coupling, which would split Pt 5d."], "caution": "Some of these results are doubtful; see the notes after them.", "structure": {"cell": {"a": 4.03, "b": 6.901, "c": 12.093}, "sites": [["Pt", "4g", 0, 0.2525, 0], ["Pt", "8l", 0, 0.2489, 0.3333], ["Cu", "2b", 0, 0.5, 0.5], ["Zn", "2c", 0.5, 0.5, 0], ["Zn", "4i", 0, 0, 0.1627], ["Zn", "4j", 0.5, 0, 0.3323]], "relaxed_in": "r²SCAN", "starting_structure": "a calculated one from the Alexandria database"}, "values": {"filled_shells": {"Pt 5d": {"electrons_per_atom": 9.3, "centre_eV": -3.26, "lower_mark_eV": -6.0, "upper_mark_eV": -1.4}, "Cu 3d": {"electrons_per_atom": 9.8, "centre_eV": -2.43, "lower_mark_eV": -4.2, "upper_mark_eV": -1.1}, "Zn 3d": {"electrons_per_atom": 10.0, "centre_eV": -7.31, "lower_mark_eV": -7.8, "upper_mark_eV": -6.1}}, "states_at_the_fermi_level_per_eV_per_atom": 0.23, "mean_states_per_eV_per_atom_in_ranges_from_the_fermi_level": {"−1.5 to 0 eV": 0.6, "−0.3 to 0 eV": 0.25, "0 to 0.3 eV": 0.23, "0 to 1.5 eV": 0.23}, "shares_at_the_fermi_level_percent": {"Pt 5d": 44, "Cu 3d": 6, "Zn 3d": 2, "the rest": 49}, "states_at_the_fermi_level_per_eV_per_atom_of_its_element": {"Pt 5d": 0.2, "Cu 3d": 0.16, "Zn 3d": 0.008}}, "ground_state": {"method": "r²SCAN", "program": "our DFT code", "energy_above_hull_meV_per_atom": 0, "magnetic_order": "none"}, "notes_on_the_results": {"notes": ["Within 1.5 eV of the Fermi level the density of states, per eV and atom and averaged over about 0.1 eV, is highest (1.20) at the lower end of that range. Within 1.5 eV of the Fermi level it is lowest (0.18) at +0.85 eV.", "The rest of the states lies in shells that aren't named, such as most elements' outer s, or in no orbital, as between the atoms. At the Fermi level it is so large that the named shells are a poor description. Most metals' empty p shells aren't projected on, so their neighbours' counts and shares take in part of that weight."]}, "run_times": {"this_property": ["Our DFT code, r²SCAN single point with density of states (12 atoms, 9×9×9 k-mesh, 17×17×17 k-mesh for the density of states): 65 s on 16 vCPUs (AMD EPYC)."]}}